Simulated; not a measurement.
{"material": "amorphous Si₀.₉Ga₀.₁O₁.₄₂N₀.₃₅ on Si", "family": "amorphous insulators on silicon, germanium and other cubic channels", "design": {"channel": "Si", "host": "Si", "guest": "Ga", "share": 0.1, "nitrogen": 0.2}, "what": "one cell of amorphous Si₀.₉Ga₀.₁O₁.₄₂N₀.₃₅", "formula": "Ga4N16O60Si39", "method": "Quenched from the melt with the learned potential PET-MAD, which also gave the vibrations, and relaxed with its cell in r²SCAN (our DFT code). The gap with vibrations is from one snapshot, so its difference from the gap at rest is noisy. A gap is at Γ. It passes over one filled level for every 20 anions, and up to as many empty ones that are spread over fewer than ten atoms. The optical permittivity is from r²SCAN in VASP.", "check_against_measurements": {"summary": "This method failed its check, against internal photoemission from one group on 12 channels and photoemission from seven groups on silicon. Between channels, a change in the insulator's conduction edge over the channel's valence edge was 0.68 eV off (root mean square), where 0.5 was allowed and predicting no change gives 0.70. A change of insulator was 0.69 eV off for electrons, against 0.64, and 0.87 for holes, against 0.92. Without silica, both were about twice as far off as predicting no change. Against internal photoemission, the conduction edges of insulators other than silica lay 0.5 eV too low on silicon, on average, and 0.5 eV too high on germanium. Barriers for holes were 0.7 eV too high on average, and Al₂O₃'s and HfO₂'s on silicon 0.9 to 2.3 eV too high. Nine of the alloy channels weren't compared, SiGe among them. The channel's gap, which the barrier for electrons subtracts, is unchecked, as are the density, the permittivity and the bonds.", "properties": {}}, "caveats": ["By our own rule, a cell is partly crystallised if its cations' strongest Bragg peak is over half a perfect crystal's. Glassy ones have 0.15 to 0.4 of it, and some lie between.", "The hybrid's gaps of these glasses can miss those of real films by about 2 eV either way. Silica's is 9.9 eV against a measured 8.9 (Afanas'ev and Stesmans, 2000)."], "quench_ps": 13.8, "partly_crystallised": false, "density_g_cm3": 2.716, "optical_permittivity_zz": 2.63, "gap_ev": {"r2scan": 4.391, "hse06": 5.435, "dielectric_dependent_pbe0": 7.455, "dielectric_dependent_pbe0_with_vibrations": 7.19}, "cations": {"Ga": {"anions_around": 4.25, "median_bond_angstrom": 1.844}, "Si": {"anions_around": 4.026, "median_bond_angstrom": 1.645}}, "largest_force_left_ev_angstrom": 0.055, "structure_from_learned_potential": {"lattice_angstrom": [[11.615, 0.0, 0.0], [0.0, 11.615, 0.0], [0.0, 0.0, 11.615]], "sites_fractional": [["O", 0.8498, 0.831, 0.5798], ["O", 0.3135, 0.0693, 0.741], ["O", 0.7708, 0.6379, 0.4777], ["O", 0.5597, 0.0791, 0.8747], ["Si", 0.1666, 0.8292, 0.7286], ["Si", 0.0605, 0.607, 0.6964], ["Si", 0.6857, 0.5318, 0.5197], ["Si", 0.6708, 0.9257, 0.2063], ["O", 0.3317, 0.468, 0.557], ["O", 0.1709, 0.6964, 0.6809], ["O", 0.8474, 0.589, 0.7858], ["Si", 0.7647, 0.8237, 0.8649], ["O", 0.5315, 0.6305, 0.3115], ["N", 0.8731, 0.2003, 0.1846], ["Si", 0.1086, 0.3584, 0.7415], ["Si", 0.2714, 0.8385, 0.2961], ["Si", 0.4846, 0.5105, 0.3629], ["O", 0.4065, 0.5617, 0.1391], ["O", 0.1851, 0.6309, 0.4705], ["Si", 0.3952, 0.2853, 0.0244], ["O", 0.5257, 0.0342, 0.4087], ["Si", 0.8226, 0.3101, 0.4747], ["O", 0.6826, 0.7277, 0.803], ["Si", 0.7224, 0.4873, 0.0173], ["O", 0.4907, 0.7711, 0.1168], ["O", 0.3867, 0.1787, 0.3111], ["Si", 0.9152, 0.6214, 0.9039], ["O", 0.149, 0.898, 0.0634], ["O", 0.4897, 0.3847, 0.3039], ["O", 0.0638, 0.184, 0.4622], ["O", 0.1791, 0.5153, 0.184], ["O", 0.9684, 0.6422, 0.5971], ["O", 0.6397, 0.5779, 0.0945], ["Si", 0.8428, 0.0985, 0.2921], ["O", 0.3342, 0.5316, 0.3462], ["O", 0.9498, 0.7664, 0.3973], ["N", 0.1457, 0.0423, 0.9112], ["O", 0.465, 0.0128, 0.6235], ["O", 0.1389, 0.8739, 0.3273], ["Si", 0.4353, 0.9032, 0.1115], ["Si", 0.6282, 0.0283, 0.9782], ["Si", 0.9121, 0.9192, 0.6681], ["O", 0.5685, 0.9771, 0.1082], ["Si", 0.5042, 0.5031, 0.8787], ["N", 0.8157, 0.1719, 0.416], ["O", 0.4126, 0.6756, 0.6086], ["O", 0.7212, 0.043, 0.2563], ["O", 0.9752, 0.7997, 0.1794], ["Si", 0.0682, 0.0098, 0.031], ["N", 0.3737, 0.9315, 0.9912], ["Si", 0.2936, 0.0177, 0.6068], ["Si", 0.7103, 0.5902, 0.7819], ["Si", 0.1688, 0.3753, 0.1607], ["N", 0.539, 0.5185, 0.4987], ["N", 0.877, 0.5067, 0.9946], ["O", 0.1643, 0.3967, 0.4435], ["O", 0.4971, 0.2473, 0.1182], ["O", 0.798, 0.2534, 0.6037], ["Si", 0.4202, 0.2858, 0.2296], ["Ga", 0.2845, 0.7324, 0.5446], ["O", 0.574, 0.8397, 0.5222], ["Si", 0.9597, 0.3803, 0.9665], ["O", 0.018, 0.3915, 0.8426], ["Si", 0.2934, 0.5882, 0.2128], ["O", 0.156, 0.0561, 0.6132], ["O", 0.4608, 0.257, 0.7179], ["N", 0.6547, 0.4995, 0.8834], ["O", 0.7677, 0.8561, 0.139], ["O", 0.7111, 0.1265, 0.0301], ["Si", 0.7847, 0.2373, 0.0675], ["O", 0.3501, 0.7948, 0.4091], ["N", 0.8643, 0.7514, 0.9563], ["N", 0.4456, 0.4864, 0.7442], ["Si", 0.567, 0.9773, 0.5305], ["Si", 0.5103, 0.6393, 0.079], ["O", 0.0404, 0.6286, 0.8367], ["O", 0.1069, 0.4791, 0.6682], ["Ga", 0.4677, 0.1082, 0.7584], ["O", 0.2649, 0.7228, 0.2165], ["O", 0.219, 0.8305, 0.8528], ["N", 0.4343, 0.3834, 0.9257], ["O", 0.6074, 0.8488, 0.2941], ["O", 0.6862, 0.9088, 0.9396], ["Si", 0.9991, 0.8598, 0.3045], ["Si", 0.2406, 0.5065, 0.4621], ["O", 0.9442, 0.3694, 0.4409], ["Si", 0.3854, 0.3529, 0.7846], ["Ga", 0.5224, 0.7676, 0.3932], ["Si", 0.0165, 0.2291, 0.1587], ["Si", 0.0652, 0.3096, 0.4033], ["O", 0.0391, 0.8746, 0.7059], ["N", 0.0947, 0.2952, 0.2639], ["N", 0.3666, 0.9427, 0.2458], ["Si", 0.3972, 0.0471, 0.3549], ["Si", 0.8901, 0.8392, 0.0753], ["O", 0.9343, 0.9877, 0.3094], ["N", 0.0614, 0.3377, 0.0633], ["Si", 0.8848, 0.7155, 0.5108], ["N", 0.922, 0.0547, 0.6093], ["N", 0.3065, 0.3285, 0.1417], ["O", 0.8314, 0.9116, 0.7802], ["O", 0.7332, 0.4151, 0.4599], ["O", 0.6861, 0.0392, 0.5746], ["Ga", 0.2288, 0.1632, 0.8511], ["Si", 0.7992, 0.1191, 0.5552], ["O", 0.9353, 0.9629, 0.025], ["O", 0.2621, 0.8751, 0.6287], ["O", 0.6787, 0.5425, 0.6575], ["Si", 0.0481, 0.1365, 0.5928], ["O", 0.3106, 0.032, 0.4656], ["O", 0.7148, 0.3603, 0.0806], ["Si", 0.4408, 0.5402, 0.6105], ["Si", 0.239, 0.9267, 0.9548], ["O", 0.3488, 0.1788, 0.9525], ["O", 0.0484, 0.2504, 0.6742], ["O", 0.0757, 0.1071, 0.1295], ["O", 0.8744, 0.2683, 0.9642], ["O", 0.4759, 0.6239, 0.9439], ["N", 0.2401, 0.3156, 0.7843]]}, "structure_after_r2scan": {"lattice_angstrom": [[11.536, 0.015, 0.045], [0.015, 11.44, -0.016], [0.045, -0.016, 11.852]], "sites_fractional": [["O", 0.8515, 0.8342, 0.5804], ["O", 0.3164, 0.0649, 0.7446], ["O", 0.7687, 0.6397, 0.4829], ["O", 0.5594, 0.0829, 0.8774], ["Si", 0.1695, 0.831, 0.727], ["Si", 0.0591, 0.6093, 0.6959], ["Si", 0.6843, 0.5307, 0.522], ["Si", 0.6669, 0.9267, 0.2034], ["O", 0.328, 0.4685, 0.561], ["O", 0.1718, 0.6969, 0.6785], ["O", 0.8505, 0.582, 0.7858], ["Si", 0.7645, 0.8231, 0.8632], ["O", 0.536, 0.6292, 0.3174], ["N", 0.8725, 0.1997, 0.1835], ["Si", 0.1084, 0.3585, 0.7439], ["Si", 0.2711, 0.8392, 0.2995], ["Si", 0.4882, 0.5082, 0.3671], ["O", 0.4092, 0.5597, 0.1432], ["O", 0.1855, 0.6335, 0.4704], ["Si", 0.3941, 0.286, 0.0253], ["O", 0.5258, 0.0383, 0.4092], ["Si", 0.8221, 0.3119, 0.4677], ["O", 0.6861, 0.7259, 0.7974], ["Si", 0.7229, 0.4871, 0.0138], ["O", 0.4897, 0.7712, 0.1195], ["O", 0.3875, 0.1815, 0.3096], ["Si", 0.9162, 0.6199, 0.9015], ["O", 0.1445, 0.8889, 0.0557], ["O", 0.4953, 0.3842, 0.3017], ["O", 0.0639, 0.186, 0.4656], ["O", 0.1792, 0.5152, 0.1933], ["O", 0.9683, 0.6434, 0.5969], ["O", 0.6401, 0.5783, 0.0908], ["Si", 0.8401, 0.0982, 0.2898], ["O", 0.3372, 0.5296, 0.3501], ["O", 0.9469, 0.7642, 0.3968], ["N", 0.1436, 0.04, 0.9119], ["O", 0.4637, 0.0166, 0.6202], ["O", 0.1358, 0.8726, 0.3257], ["Si", 0.4312, 0.9039, 0.1136], ["Si", 0.6253, 0.027, 0.9785], ["Si", 0.9127, 0.9215, 0.6694], ["O", 0.5655, 0.9786, 0.1071], ["Si", 0.5029, 0.5046, 0.8789], ["N", 0.8157, 0.1708, 0.4133], ["O", 0.4131, 0.6778, 0.6097], ["O", 0.7174, 0.0454, 0.2527], ["O", 0.97, 0.7962, 0.1791], ["Si", 0.066, 0.0061, 0.0289], ["N", 0.3714, 0.9319, 0.995], ["Si", 0.2989, 0.021, 0.6074], ["Si", 0.7126, 0.5854, 0.7795], ["Si", 0.1689, 0.3747, 0.1646], ["N", 0.5371, 0.515, 0.5025], ["N", 0.8776, 0.5058, 0.9925], ["O", 0.1657, 0.3967, 0.4404], ["O", 0.4983, 0.2475, 0.1156], ["O", 0.8001, 0.2584, 0.5958], ["Si", 0.4234, 0.2869, 0.2272], ["Ga", 0.2856, 0.7344, 0.5443], ["O", 0.5759, 0.8413, 0.5191], ["Si", 0.9631, 0.3787, 0.9696], ["O", 0.0235, 0.391, 0.8489], ["Si", 0.2967, 0.5858, 0.2188], ["O", 0.1618, 0.0655, 0.6169], ["O", 0.4639, 0.2562, 0.7213], ["N", 0.6548, 0.4989, 0.8826], ["O", 0.7622, 0.8538, 0.1355], ["O", 0.713, 0.1226, 0.0292], ["Si", 0.7865, 0.2346, 0.0667], ["O", 0.3503, 0.7969, 0.4106], ["N", 0.8622, 0.7506, 0.9545], ["N", 0.4447, 0.4883, 0.7462], ["Si", 0.5671, 0.9806, 0.5278], ["Si", 0.5094, 0.6388, 0.0785], ["O", 0.041, 0.6339, 0.8338], ["O", 0.1043, 0.4788, 0.6703], ["Ga", 0.4702, 0.1052, 0.76], ["O", 0.2682, 0.7219, 0.2219], ["O", 0.2253, 0.8299, 0.8473], ["N", 0.432, 0.3837, 0.9253], ["O", 0.6039, 0.8518, 0.2926], ["O", 0.6813, 0.9053, 0.9376], ["Si", 0.9955, 0.8561, 0.3024], ["Si", 0.2411, 0.5072, 0.4641], ["O", 0.9436, 0.3725, 0.4322], ["Si", 0.3855, 0.3523, 0.7864], ["Ga", 0.5231, 0.7693, 0.393], ["Si", 0.0175, 0.2263, 0.1593], ["Si", 0.066, 0.3091, 0.4006], ["O", 0.0409, 0.878, 0.7071], ["N", 0.0961, 0.2901, 0.2643], ["N", 0.3651, 0.9447, 0.248], ["Si", 0.3963, 0.0494, 0.3563], ["Si", 0.8868, 0.8364, 0.0748], ["O", 0.9307, 0.9857, 0.3075], ["N", 0.0621, 0.3393, 0.0685], ["Si", 0.8844, 0.7167, 0.5116], ["N", 0.923, 0.057, 0.6088], ["N", 0.3084, 0.3304, 0.1431], ["O", 0.8311, 0.9131, 0.7801], ["O", 0.7309, 0.4171, 0.4531], ["O", 0.6854, 0.0432, 0.5736], ["Ga", 0.2289, 0.1605, 0.8517], ["Si", 0.8009, 0.121, 0.5517], ["O", 0.9312, 0.9627, 0.0272], ["O", 0.2632, 0.8776, 0.627], ["O", 0.6816, 0.5353, 0.6578], ["Si", 0.0491, 0.1404, 0.5943], ["O", 0.3107, 0.0354, 0.4668], ["O", 0.7148, 0.3589, 0.0759], ["Si", 0.4389, 0.54, 0.6133], ["Si", 0.2382, 0.9225, 0.9527], ["O", 0.3436, 0.1793, 0.9563], ["O", 0.0439, 0.2538, 0.6762], ["O", 0.0767, 0.1028, 0.1277], ["O", 0.8799, 0.2632, 0.9668], ["O", 0.4727, 0.6249, 0.9469], ["N", 0.2405, 0.3134, 0.7832]]}, "run_times": ["r²SCAN and HSE06 on the channel's crystal in our DFT code (8 atoms): 26 s on 16 vCPUs (Intel Xeon).", "melt, quench and vibrations of the glass with PET-MAD, 6 runs (119 atoms): 2,761 to 3,071 s each on 4 vCPUs (AMD EPYC).", "r²SCAN relaxation of the glass in our DFT code, 5 runs (119 atoms): 201 to 391 s each on 16 vCPUs (Intel Xeon).", "levels of the glass in our DFT code, once with HSE06 and twice with dielectric-dependent PBE0, 5 runs (119 atoms): 186 to 902 s each on 16 vCPUs (AMD EPYC, Intel Xeon).", "r²SCAN relaxation of the glass in our DFT code, with no result: 1,004 s on 16 vCPUs (Intel Xeon).", "melt and quench of the insulator on the channel with PET-MAD, 10 runs (241 atoms): 746 to 1,467 s each on 16 vCPUs (AMD EPYC, Intel Xeon).", "r²SCAN relaxation of the stack in our DFT code, 10 runs (241 atoms): 98 to 322 s each on 16 vCPUs (AMD EPYC, Intel Xeon)."]}